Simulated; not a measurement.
{"property": "XPS core-level shifts at a defect", "host": "germanium", "formula": "Ge", "space_group": "Fd-3m", "defect": "Bi on a site of Ge next to S on a site of Ge", "symbol": "Bi_Ge–S_Ge(+1)", "charge": 1, "series": ["Core-level shifts of S in germanium", "Core-level shifts of Bi in germanium", "Core-level shifts of the host's atoms around a guest on a site of Ge next to S on a site of Ge in germanium"], "method": "Every value is calculated by DFT, and not measured, in the plane-wave PAW program VASP 6.6.1. The cell has 216 sites, on the measured lattice (at 298 K, doi:10.1107/S0021889875010965), with one mean-value k-point, a cutoff of 410 eV, a finer grid for the density than usual and the PAW files Bi_d, Ge_GW and S_GW. The Ge that gets a hole has Ge_d_GW instead, whose d shell is in the valence, both with the hole and without, but not in the relaxation or the table of atoms. The start is the lowest state of this charge in an earlier search of many sites, shapes and spins, in r²SCAN and HSE06. Its relaxation is in the meta-GGA r²SCAN, as a closed shell. That state's bonds, charges and core levels are used to choose at most three atoms, within 5.5 Å of the defect. On that structure, r²SCAN, the screened hybrid HSE06 and the GGA PBEsol give each one's binding energy as the difference of two total energies (ΔSCF), without and with a whole core hole. Its electron leaves the cell, the valence electrons relax, and the atoms and the other core electrons are held. The hole has no spin, and there is no spin–orbit coupling. Such an energy holds a constant of the PAW file, so only its shift is given, from a reference in the same supercell. Our own code aligns each cell with the perfect one by its far atoms' core levels, and takes out the potential of a charged defect's images, as Kumagai and Oba's point charges (Phys. Rev. B 89, 195205) in the crystal's calculated static permittivity. Bader charges are from critic2, with the smooth valence density summed in the whole density's basins, so they can differ from all-electron ones. The warm-ups start from neutral atoms' density, which in a charged cell draws a harmless warning from VASP's mixer (BRMIX).", "definitions": "A positive shift is to a higher binding energy. It's that between two peaks of one sample, with one Fermi level, in the limit of few defects. A defect that moves the Fermi level also moves all the peaks together, which isn't counted. A charged defect's own potential is counted, with no screening by free carriers or by a nearby defect of the other sign. The initial-state part is from the Kohn–Sham core level in the ground state, and the screening part is the rest, which is negative where the electrons screen the hole better than at the reference. The final state is the one that an SCF with a closed shell reached, and there are no satellites, widths or intensities. Few atoms lie beside a dilute defect, so a shift doesn't show that its peak could be seen. A small v is a vacancy.", "lab_check": "This method missed its lab check, whose mark was a mean miss of 25%. On 36 shifts of a host's atom with one or two known bonds changed, r²SCAN's mean miss was 0.63 eV, or 56% of the measured shifts' mean size (59% in HSE06 and 52% in PBEsol). Of the 34 that were measured at 0.3 eV or more, it gave 33 the right sign and 1 almost no shift, but it gave the smaller shift of Si–H in silicon the wrong sign. All are lines of O, C, Si, Ge or As, so no metal's line was checked, and none was measured at a lone defect in a bulk crystal. They are of the same bond at a surface, at an interface or in a film, where its strain, screening and charge differ. Our shift was too large in 13 of the 14 where our defect was charged (mostly O–H), and too small in 15 of the 22 where it was neutral. On 6 shifts between two forms of a guest, mostly in heavily doped or implanted samples, r²SCAN's mean miss was 2.55 eV (89%), with every sign right. Most of that miss is from two shifts in SiO₂ between forms of opposite charge, which it made about 2.5 times too large.", "known_error": "In our tests in r²SCAN, a cell about twice as large moved 35 shifts at 16 charged defects by a mean 0.02 eV (1.5% of their mean size) and at most 0.08, and 12 shifts at 6 neutral ones by a mean 0.04 eV (6%) and at most 0.15, at a deep defect in silicon. A cutoff of 600 eV with harder PAW files for the light elements moved 20 shifts by a mean 0.01 eV (0.7%). Like atoms' core levels in the perfect cells differ by up to 0.04 eV, and mostly by under 0.01, so a shift of under 0.1 eV means little. Searching 61 defects again, with three times the random moves, found a lower state at 7 of their 183 stable charges (4%).", "notes": ["With one k-point, atoms that should be alike beside a deep defect in silicon can differ in their places and shifts, and the most shifted of them is the one given. This host's narrow gap probably gives it the same error.", "In our tests on a few gas molecules, the frozen core of this PAW file for S made S 2p shifts about 6% larger than all-electron ΔSCF's in PySCF.", "Bi's PAW file holds its 5s and 5p shells frozen. It wasn't tested, but in our tests on gas molecules such files made W's and Pt's 4f shifts 31 and 4% larger than all-electron ΔSCF's in PySCF."], "lines": [{"line": "S 2p", "atom": "S1", "which": "the defect's own S", "neighbours_in_r²SCAN": "3 Ge at 2.40 Å", "Bader_charge_in_r²SCAN_e": -0.81, "against": "the line of S_Ge(0) in the same crystal", "note": "With the hole the far atoms feel only part of the charge that they do of a hole in the perfect crystal (62% in PBEsol). So some charge may have fallen towards that hole, or another final state may lie close by, and this shift is less sure. With the hole in the reference the lowest empty level lies only 0.03 eV in PBEsol above the highest filled one, at this k-point. So some charge may have fallen towards that hole, or another final state may lie close by, and this shift is less sure.", "shift_eV": {"r²SCAN": 0.15, "HSE06": 0.18, "PBEsol": 0.11}, "agreement_between_methods": "The three methods agree on the sign. They span 0.07 eV, or 48% of their mean size.", "parts_in_r²SCAN_eV": {"initial_state": 0.14, "screening": 0.01}, "alignment_and_images_included_in_r²SCAN_eV": 0.19, "reference_sites_in_r²SCAN": [{"neighbours": "3 Ge at 2.38 Å", "Bader_charge_e": -0.79}]}, {"line": "Bi 4f", "atom": "Bi2", "which": "the defect's own Bi", "neighbours_in_r²SCAN": "3 Ge at 2.69 Å and 1 S at 3.22 Å", "Bader_charge_in_r²SCAN_e": 0.16, "against": "the line of Bi_Ge(+1) in the same crystal", "shift_eV": {"r²SCAN": -0.61, "HSE06": -0.61, "PBEsol": -0.54}, "agreement_between_methods": "The three methods agree on the sign. They span 0.07 eV, or 12% of their mean size.", "parts_in_r²SCAN_eV": {"initial_state": -0.64, "screening": 0.03}, "alignment_and_images_included_in_r²SCAN_eV": 0.0, "reference_sites_in_r²SCAN": [{"neighbours": "4 Ge at 2.68 to 2.69 Å", "Bader_charge_e": 0.04}]}, {"line": "Ge 2p", "atom": "Ge5", "which": "the Ge whose bonds the defect changes most, or one of several such, which is on or near a site of its own, 2.4 Å from the nearest part of the defect", "neighbours_in_r²SCAN": "1 S at 2.40 Å and 3 Ge at 2.44 to 2.47 Å", "Bader_charge_in_r²SCAN_e": 0.24, "against": "the line of Ge in the perfect crystal", "note": "With the hole the lowest empty level lies only 0.13 eV in PBEsol above the highest filled one, at this k-point, and the far atoms feel only part of the charge that they do of a hole in the perfect crystal (61% in PBEsol). So some charge may have fallen towards that hole, or another final state may lie close by, and this shift is less sure.", "shift_eV": {"r²SCAN": 0.71, "HSE06": 0.8, "PBEsol": 0.58}, "agreement_between_methods": "The three methods agree on the sign. They span 0.22 eV, or 32% of their mean size.", "parts_in_r²SCAN_eV": {"initial_state": 0.72, "screening": -0.01}, "alignment_and_images_included_in_r²SCAN_eV": 0.19, "reference_sites_in_r²SCAN": [{"neighbours": "4 Ge at 2.45 Å", "Bader_charge_e": 0.0}]}], "structure_in_r²SCAN": {"shape": "One S lies between the sites, with 3 Ge at 2.40 Å. One Bi lies 0.33 Å from a 4-fold site of Ge, with 3 Ge at 2.69 Å and 1 S at 3.22 Å. A 4-fold site of Ge is empty, 1.10 Å from the S and 2.12 Å from the Bi. Those two atoms are 3.22 Å apart.", "largest_force_eV_per_Å": 0.03, "triplet_above_the_closed_shell_at_this_structure_and_k_point_eV": 0.66, "references": {"Bi_Ge(+1)": "One Bi lies on a 4-fold site of Ge, with 4 Ge at 2.68 to 2.69 Å.", "S_Ge(0)": "One S lies between the sites, with 3 Ge at 2.38 Å. A 4-fold site of Ge is empty, 1.08 Å from the S."}, "primitive_cell_Å": ["0.0000 2.8289 -2.8289", "-2.8285 -2.8288 0.0000", "0.0000 2.8289 2.8289"], "supercell_matrix": [[3, 6, 3], [3, 0, 3], [3, 0, -3]], "nearest_image_Å": 17}, "run_times": ["r²SCAN relaxation in VASP, with core levels and a triplet's single point, 3 runs (216 atoms): 1,445 to 1,741 s each on 16 vCPUs (AMD EPYC).", "r²SCAN relaxation of the perfect cell in VASP, with core levels (216 atoms): 403 s on 16 vCPUs (AMD EPYC).", "r²SCAN single point in VASP, and its Bader charges in critic2, 4 runs (216 atoms): 734 to 1,126 s each on 16 vCPUs (AMD EPYC, Intel Xeon).", "r²SCAN single points without a core hole and with each, in VASP, from a semilocal warm-up, 5 runs (216 atoms): 749 to 1,184 s each on 16 vCPUs (AMD EPYC, Intel Xeon).", "HSE06 single point without a core hole, in VASP, from a semilocal warm-up, 6 runs (216 atoms): 1,335 to 2,228 s each on 16 vCPUs (AMD EPYC, Intel Xeon).", "HSE06 single point with a core hole, in VASP, from a semilocal warm-up, 6 runs (216 atoms): 1,590 to 2,995 s each on 16 vCPUs (AMD EPYC, Intel Xeon).", "PBEsol single points without a core hole and with each, in VASP, from a semilocal warm-up, 5 runs (216 atoms): 379 to 989 s each on 16 vCPUs (AMD EPYC, Intel Xeon).", "PBEsol single point without a core hole, in VASP, from a semilocal warm-up (216 atoms): 180 s on 16 vCPUs (AMD EPYC)."]}